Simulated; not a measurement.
{"formula": "BiSbF8", "space_group": "P2_1/m", "property": "Raman spectrum", "method": {"name": "harmonic modes at Γ, from force constants by displacements in r²SCAN+rVV10, and Born charges and Raman tensors by perturbation theory in r²SCAN, with Placzek's formula for a powder's areas at 532 nm and 300 K, off resonance", "program": "The DFT code, with our own scripts for the modes, their symmetries and their areas", "known_error": "In our tests on 40 insulators, half of 110 measured Raman lines were met within 1.4%, and nine in ten within 7%; the line of largest area was the one that is measured strongest in 8 of 10 crystals (whose spectra we took from memory), and no efficiency was set against a measured one."}, "notes": ["Strongest means of largest area. Widths aren't calculated, and a narrow line may stand taller.", "Only a few kinds of bond are examined in naming a mode's motion, so it may also stretch others.", "Wavevectors q are in the reciprocal axes of the conventional cell.", "The vibrations are calculated without spin–orbit coupling, which can shift them with such heavy atoms.", "The remaining notes are on the crystal's structure and ground state.", "Without spin–orbit coupling, the gap in r²SCAN+rVV10 of a compound of Pb, Bi or Po can be far wider than the real one, as it is in PbTe and Bi₂Te₃.", "With spin–orbit coupling a gap in r²SCAN+rVV10 is usually too narrow, so it needn't be nearer the real one than the gap without."], "caution": "Some of these results are doubtful; see the notes after them.", "structure": {"cell": {"a": 6.265, "b": 6.631, "c": 7.128, "beta": 105.08}, "sites": [["Bi", "2e", 0.0764, 0.25, 0.4198], ["Sb", "2e", 0.6901, 0.25, 0.8118], ["F", "2e", 0.446, 0.25, 0.9137], ["F", "2e", 0.506, 0.25, 0.5545], ["F", "2e", 0.8831, 0.25, 0.068], ["F", "2e", 0.9546, 0.25, 0.7208], ["F", "4f", 0.1954, 0.5309, 0.6088], ["F", "4f", 0.2868, 0.0341, 0.1986]], "relaxed_in": "r²SCAN+rVV10", "starting_structure": "a guess, made by putting other elements into another crystal's structure, and relaxing or resizing it with learned potentials"}, "values": {"lines_allowed_by_symmetry": 30, "strongest_line_cm-1": 632, "strongest_line_percent_of_area": 30, "strongest_line_efficiency_1e-9_per_cm_per_sr": 94, "total_efficiency_1e-9_per_cm_per_sr": 310, "lines": [{"frequency_cm-1": 46, "symmetry": "Bg", "area_percent_of_strongest": null, "kinetic_energy_and_motion": "F 91%; turns SbF₆ groups"}, {"frequency_cm-1": 55, "symmetry": "Ag", "area_percent_of_strongest": 2, "kinetic_energy_and_motion": "Bi 65%, Sb 21%"}, {"frequency_cm-1": 71, "symmetry": "Bg", "area_percent_of_strongest": 4, "kinetic_energy_and_motion": "F 73%, Sb 26%"}, {"frequency_cm-1": 84, "symmetry": "Ag", "area_percent_of_strongest": 23, "kinetic_energy_and_motion": "F 47%, Bi 27%, Sb 26%; shifts SbF₆ groups"}, {"frequency_cm-1": 88, "symmetry": "Bg", "area_percent_of_strongest": 3, "kinetic_energy_and_motion": "F 79%, Sb 19%; turns SbF₆ groups"}, {"frequency_cm-1": 91, "symmetry": "Ag", "area_percent_of_strongest": 3, "kinetic_energy_and_motion": "F 58%, Sb 40%; shifts SbF₆ groups"}, {"frequency_cm-1": 100, "symmetry": "Ag", "area_percent_of_strongest": 16, "kinetic_energy_and_motion": "Bi 93%"}, {"frequency_cm-1": 105, "symmetry": "Ag", "area_percent_of_strongest": 6, "kinetic_energy_and_motion": "F 76%, Sb 18%"}, {"frequency_cm-1": 147, "symmetry": "Bg", "area_percent_of_strongest": 6, "kinetic_energy_and_motion": "Bi 83%, F 16%"}, {"frequency_cm-1": 159, "symmetry": "Ag", "area_percent_of_strongest": 5, "kinetic_energy_and_motion": "F 97%"}, {"frequency_cm-1": 163, "symmetry": "Bg", "area_percent_of_strongest": 1, "kinetic_energy_and_motion": "F 100%"}, {"frequency_cm-1": 191, "symmetry": "Bg", "area_percent_of_strongest": 3, "kinetic_energy_and_motion": "F 95%; bends SbF₆ groups"}, {"frequency_cm-1": 203, "symmetry": "Ag", "area_percent_of_strongest": 1, "kinetic_energy_and_motion": "F 99%; bends SbF₆ groups"}, {"frequency_cm-1": 207, "symmetry": "Ag", "area_percent_of_strongest": 1, "kinetic_energy_and_motion": "F 98%; bends SbF₆ groups"}, {"frequency_cm-1": 241, "symmetry": "Ag", "area_percent_of_strongest": 8, "kinetic_energy_and_motion": "F 99%; stretches Bi–F"}, {"frequency_cm-1": 267, "symmetry": "Bg", "area_percent_of_strongest": 4, "kinetic_energy_and_motion": "F 93%; bends SbF₆ groups"}, {"frequency_cm-1": 272, "symmetry": "Bg", "area_percent_of_strongest": 12, "kinetic_energy_and_motion": "F 92%; bends SbF₆ groups"}, {"frequency_cm-1": 274, "symmetry": "Ag", "area_percent_of_strongest": 5, "kinetic_energy_and_motion": "F 83%, Sb 17%; bends SbF₆ groups"}, {"frequency_cm-1": 286, "symmetry": "Ag", "area_percent_of_strongest": 4, "kinetic_energy_and_motion": "F 78%, Sb 21%; bends SbF₆ groups"}, {"frequency_cm-1": 300, "symmetry": "Bg", "area_percent_of_strongest": 3, "kinetic_energy_and_motion": "F 91%; bends SbF₆ groups"}, {"frequency_cm-1": 310, "symmetry": "Bg", "area_percent_of_strongest": 3, "kinetic_energy_and_motion": "F 99%; stretches Bi–F"}, {"frequency_cm-1": 311, "symmetry": "Ag", "area_percent_of_strongest": 3, "kinetic_energy_and_motion": "F 90%; bends SbF₆ groups"}, {"frequency_cm-1": 393, "symmetry": "Ag", "area_percent_of_strongest": 45, "kinetic_energy_and_motion": "F 98%; stretches Bi–F"}, {"frequency_cm-1": 394, "symmetry": "Bg", "area_percent_of_strongest": 3, "kinetic_energy_and_motion": "F 95%; stretches Bi–F"}, {"frequency_cm-1": 523, "symmetry": "Ag", "area_percent_of_strongest": 5, "kinetic_energy_and_motion": "F 97%; stretches Sb–F antisymmetrically"}, {"frequency_cm-1": 545, "symmetry": "Ag", "area_percent_of_strongest": 19, "kinetic_energy_and_motion": "F 100%; stretches Sb–F antisymmetrically"}, {"frequency_cm-1": 616, "symmetry": "Ag", "area_percent_of_strongest": 17, "kinetic_energy_and_motion": "F 80%, Sb 20%; stretches Sb–F antisymmetrically"}, {"frequency_cm-1": 632, "symmetry": "Ag", "area_percent_of_strongest": 100, "kinetic_energy_and_motion": "F 97%; stretches Sb–F"}, {"frequency_cm-1": 636, "symmetry": "Bg", "area_percent_of_strongest": 6, "kinetic_energy_and_motion": "F 78%, Sb 22%; stretches Sb–F antisymmetrically"}, {"frequency_cm-1": 688, "symmetry": "Ag", "area_percent_of_strongest": 18, "kinetic_energy_and_motion": "F 84%, Sb 16%; stretches Sb–F antisymmetrically"}], "optical_modes_by_where_symmetry_allows_them": {"Raman": "18Ag + 12Bg", "infrared": "11Au + 16Bu"}, "mean_electronic_permittivity": 2.5}, "ground_state": {"method": "r²SCAN+rVV10", "program": "dft", "energy_above_hull_meV_per_atom": 0, "magnetic_order": "none"}, "notes_on_the_results": {"notes": ["Its lines under 50 cm⁻¹ aren't counted among the strongest, in the shares or in the efficiencies. They lie close to the laser's own line, and their areas go nearly as the inverse square of an unsure frequency. As calculated, and in percent of the strongest line above 50 cm⁻¹, the area is 4 at 46 cm⁻¹.", "In the vibration at 632 cm⁻¹, with the largest move of an atom taken as 0.1 Å, the first-order changes of length include 0.00 to +0.11 Å for Sb–F (1.86 to 1.93 Å long, and changing most at 1.90) and −0.07 to 0.00 Å for Bi–F (2.21 to 2.61 Å long, and changing most at 2.61).", "For the three strongest lines above 50 cm⁻¹, the sites with at least 15% of the kinetic energy are: F6 (42%), F2 (27%) and F4 (17%) in the Ag line at 632 cm⁻¹; F5 (96%) in the Ag line at 393 cm⁻¹; Bi (27%), Sb (26%) and F1 (22%) in the Ag line at 84 cm⁻¹. An element's sites are numbered in the structure's order.", "Its harmonic spectrum, by frozen waves, leaves it unsettled whether any mode is imaginary. The lowest came out at 6i cm⁻¹ at q = (1/2, 0, 0).", "The remaining notes are on the crystal's structure and ground state.", "The crystal's relaxation began in space group P-1 with 20 atoms in the primitive cell, and ended within 0.03 Å of the higher symmetry of space group P2_1/m.", "An estimate puts this formula's other structure higher. It rests on a stored DFT result in the DFT code's r²SCAN+D4, shifted by a fit to the scale of the DFT code's r²SCAN+rVV10. Only the shift depends on a structure that a learned potential relaxed."]}, "run_times": {"this_property": ["r²SCAN+rVV10 finite-difference Γ-point phonons with their ground state (20 atoms, 36 k-points): 5.3 min on 16 vCPUs (Intel Xeon).", "r²SCAN DFPT permittivity and Born charges with their ground state (20 atoms, 36 k-points, further k-points of its own for the field's response): 25 s on 16 vCPUs (AMD EPYC).", "r²SCAN DFPT Raman tensors and χ⁽²⁾ with their ground state (20 atoms, 3×3×3 k-mesh, further k-points of its own for the field's response): 2.0 min on 16 vCPUs (Intel Xeon).", "Together these used 2.0 vCPU-hours."]}}